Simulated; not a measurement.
{"formula": "Ti3Ta2Co2", "space_group": "C2/m", "property": "magnetic moments under pressure", "method": {"name": "r²SCAN, from cells of slightly less and more volume with the shape and atoms relaxed, at 0 K", "program": "dft", "known_error": "In our tests of r²SCAN on three strongly magnetic metals, the net moment's fall with pressure was within 12% of the measured one in two of them, but three times too small in YFe₂, and in 29 crystals whose d ln m/d ln V was 1 or more, another meta-GGA found no magnetic order in half, and typically differed by a factor of two in the rest."}, "notes": ["The values leave out spin–orbit coupling.", "The remaining notes are on the crystal's structure and ground state.", "r²SCAN puts the magnetic metals Cr, Fe and Co too low in energy beside many of their compounds, so one that has been made can seem unstable, most of all where that element is among its competing phases.", "r²SCAN can give a metal moments that are too large, or that the real one lacks, and can choose the wrong order."], "caution": "The crystal's structure or ground state is in some doubt; see the notes after the results.", "values": {"log_moment_slope_with_log_volume": 6.89, "hydrostatic_bulk_modulus_GPa": 162}, "structure": {"cell": {"a": 10.346, "b": 2.955, "c": 7.748, "beta": 115.08}, "sites": [["Ti", "2a", 0, 0, 0], ["Ti", "4i", 0.1101, 0, 0.4445], ["Ta", "4i", 0.3438, 0, 0.1733], ["Co", "4i", 0.3356, 0, 0.762]], "relaxed_in": "r²SCAN", "starting_structure": "a calculated one from the Alexandria database"}, "ground_state": {"method": "r²SCAN", "program": "dft", "energy_above_hull_meV_per_atom": 100, "magnetic_order": "ferromagnetic", "kind_of_order_is_decided_in_this_method": false}, "notes_on_the_results": {"notes": ["With 2% less and more volume (steps of 0.02 in ln V), and the shape and atoms relaxed, in the same magnetic order, the pressure changes by +3.39 and −3.10 GPa, which is a bulk modulus of 162 GPa. Each 1% of volume changes a by 0.28%, b by 0.39% and c by 0.30%, and the angles too.", "The integral of the spin density's size, which is 0.26 μB per atom, changes by −13.29% when squeezed and by +14.28% when stretched, so d ln m/d ln V is 6.89. The net moment changes by −0.049 and +0.048 μB per formula unit.", "The remaining notes are on the crystal's structure and ground state.", "The magnetic order is undecided, since the lowest states are too close to rank with confidence."]}, "run_times": {"this_property": ["r²SCAN relaxation in a fixed cell, 7 runs (7 atoms, 800 k-points, spin-polarised): from 15 s (2 steps) to 73 s (4 steps) on 16 vCPUs, summing to 5.7 min."]}}